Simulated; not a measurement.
{"formula": "Rb2GaWF6", "space_group": "Fm-3m", "property": "relaxed structure and formation energy", "method": {"name": "r²SCAN+U (U = 3 eV on W)", "program": "dft", "known_error": "On oxides and halides with a U in our tests, it missed measured formation enthalpies by 0.03 eV per atom and volumes by 1% on average. Its competing phases and elements may have used any of our builds. Put on one zero, their energies agreed within 0.13 meV per atom in nine of ten, but about one magnetic run in fifty ended in another state."}, "notes": ["A learned potential took the relaxation's first steps, and DFT finished it. No distortion of lower symmetry was looked for, except any that an order of spins or orbitals brings, so the crystal may be unstable against one.", "The values with spin–orbit coupling rest on a further run, with no atom moved and the spins started along c. All the others leave it out.", "The hull is built from a list of measured and predicted phases of these elements, in the same method. Most of those were relaxed by a learned potential and then loosely by DFT, which in a few left the potential's cell as it was.", "The energies of the metals with a U, and of O₂, F₂ and Cl₂, each have a shift that is fitted to measured formation enthalpies.", "In our tests on fluorides of Cr and Co, the method favoured the metal's higher valence by about 0.2 eV per metal atom, which bears on the energy above the hull.", "The formation energy is relative to bcc Rb, α-Ga, W's fitted energy and F₂'s fitted energy.", "Our list of phases has no other structure of this formula, so none was compared.", "Its gap is called direct or indirect in the zone of the magnetic cell, which is twice as large as the crystal's primitive cell and folds its bands.", "The formation energy isn't corrected for spin–orbit coupling.", "The gap in r²SCAN+U may be too narrow, but a U on Mo or W can also open a gap in a crystal that is really a metal.", "The magnetic orders were compared without spin–orbit coupling, which is strong on W, and can change which is lowest.", "r²SCAN+U can choose the wrong magnetic order, or give one to a crystal that really has none."], "caution": "Some of these results are doubtful; see the notes after them.", "structure": {"cell": {"a": 9.032}, "sites": [["Rb", "8c", 0.25, 0.25, 0.25], ["Ga", "4a", 0, 0, 0], ["W", "4b", 0.5, 0.5, 0.5], ["F", "24e", 0.2705, 0, 0]], "relaxed_in": "r²SCAN+U (U = 3 eV on W)", "before_relaxation": {"source": "a calculated one from the Alexandria database", "space_group": "Fm-3m", "cell": {"a": 9.213}, "sites": [["Rb", "8c", 0.25, 0.25, 0.25], ["Ga", "4a", 0, 0, 0], ["W", "4b", 0.5, 0.5, 0.5], ["F", "24e", 0.2701, 0, 0]]}}, "values": {"formation_energy_eV_per_atom": -2.548, "energy_above_hull_meV_per_atom": 260, "band_gap_eV": 3.78, "gap_is_direct": false, "least_direct_gap_eV": 3.82, "density_g_per_cm3": 4.85, "volume_Å3_per_atom": 18.42, "magnetic_order": "antiferromagnetic", "kind_of_order_is_decided_in_this_method": false, "net_moment_μB_per_formula_unit": 0.0, "band_gap_with_spin_orbit_eV": 3.63, "dimensions_of_bonding": 3, "is_polar": false, "nearest_neighbours_Å": {"W–F": 2.07, "Ga–F": 2.44, "Rb–F": 3.2}, "neighbours": {"Rb": "12 F at 3.20 Å [RbF₁₂ cuboctahedron]", "Ga": "6 F at 2.44 Å [GaF₆ octahedron]", "W": "6 F at 2.07 Å [WF₆ octahedron]", "F": "1 W at 2.07 Å, 1 Ga at 2.44 Å (W–F–Ga 180°) and 4 Rb at 3.20 Å"}, "shortest_distances_of_other_pairs_Å": {"Rb–Ga": 3.91, "Rb–W": 3.91}, "lowest_mixture_of_other_formulas": [{"formula": "Rb2GaF5", "space_group": "Pnma", "share_of_atoms": 0.4, "formation_energy_eV_per_atom": -3.069, "structure_is_by_analogy": true}, {"formula": "RbGaF4", "space_group": "Pmmn", "share_of_atoms": 0.3, "formation_energy_eV_per_atom": -3.038, "structure_is_by_analogy": true}, {"formula": "Rb2WF6", "space_group": "P-3m1", "share_of_atoms": 0.225, "formation_energy_eV_per_atom": -2.972, "structure_is_from": "our own calculations"}, {"formula": "W", "share_of_atoms": 0.075}], "energy_above_that_mixture_meV_per_atom": 260}, "notes_on_the_results": {"notes": ["The lowest orders that were compared lie within 1 meV per magnetic atom of each other, so in this method the crystal would order only below about 10 K, if at all, unless other pairs of spins couple more strongly.", "Through its 6 F, Ga shares corners with 6 W. Through its 6 F, W shares corners with 6 Ga. That count leaves out Rb.", "The lowest calculated mixture of competing phases rests on the fitted energy of W, with which that metal's compounds are usually off by 0.1 eV for each of its atoms, and seldom by over 0.3. Alloys and other metal-rich compounds of W are left out in r²SCAN+U, and one of them might lower the mixture.", "The magnetic order is undecided, since the lowest states are too close to rank with confidence.", "The gap depends on the order: in r²SCAN+U and on the same k-points, another state, with a net moment of 3.0 μB per formula unit, has a gap that is 0.10 eV narrower.", "Occupations of the d shells' natural orbitals, out of 1 for each spin, with U = 3 eV on W: W, majority 0.99 × 3, 0.23 × 2 and minority 0.20 × 2, 0.09 × 3."]}, "run_times": {"relaxation_and_ground_state": ["The learned potential PET-MAD, first guess at the structure, which DFT may not use (10 atoms): 19 s on 4 vCPUs (AMD EPYC).", "r²SCAN+U single point, 4 runs (spin-polarised): from 9 s (10 atoms, 4×4×4 k-mesh, light settings) to 21 s (20 atoms, 32 k-points, light settings) on 4 vCPUs (Intel Xeon), summing to 61 s.", "r²SCAN+U relaxation (10 atoms, 4×4×4 k-mesh, spin-polarised, 5 steps): 16 s on 4 vCPUs (Intel Xeon).", "r²SCAN+U relaxation, 2 runs (spin-polarised, 2 steps): 6 s (10 atoms, 6×6×6 k-mesh) and 19 s (20 atoms, 108 k-points) on 16 vCPUs (Intel Xeon).", "r²SCAN+U single point (10 atoms, 4×4×4 k-mesh, light settings): 12 s on 4 vCPUs (Intel Xeon).", "r²SCAN+U single point with band energies, 4 runs (20 atoms, 108 k-points, spin-polarised): from 20 s (bands at 41 k-points) to 37 s (bands at 43 k-points) on 16 vCPUs (Intel Xeon), summing to 1.9 min.", "r²SCAN+U single point with band energies (20 atoms, 25 k-points, bands at 10 k-points, spin-polarised): 30 s on 4 vCPUs (Intel Xeon).", "r²SCAN+U+SOC single point with band energies, 2 runs (20 atoms, 25 k-points): 39 s (bands at 10 k-points) and 66 s (with a search for the band edges over many further k-points) on 16 vCPUs (Intel Xeon).", "Together these used 73 vCPU-minutes."]}}